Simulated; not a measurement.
{"formula": "C16H15NO4S", "space_group": "P-1", "property": "orbital make-up of the electronic states", "method": {"name": "r²SCAN+rVV10, with Löwdin's projections of the states", "program": "our DFT code", "known_error": "In our tests on 61 crystals, our DFT code and VASP agreed within 0.05 eV on a centre and 1 point on a share nine times in ten, but another choice of orbitals often changes a share by 10 to 60% of itself, and typically moves a centre by 0.1 eV, or by 0.3 for an early metal's d and 0.7 for a metal's p."}, "notes": ["Our DFT code projects the states on free atoms' orbitals, made orthogonal by Löwdin's method, and our own script averages over energy, so counts and shares are approximate.", "A shell's centre is the mean energy of the middle 80% of its filled states, over all its element's atoms, and its marks are the means around their 10% and 90% points. Its count includes its share of the bonds, so a formally empty shell has one too.", "Energies are from the valence-band top, and states are counted down to −12 eV. A shell may have gaps between its marks, so its centre is a mean and needn't be a level. Weight in a distant band can pull a mark far out, and the centre too.", "The shares of the highest filled and the lowest empty state are means over any states that are degenerate with them. Those within 0.3 eV can differ, since a flatter band nearby can outweigh that state.", "The rest of the states lies in shells that aren't named, such as most elements' outer s, or in no orbital, as between the atoms.", "The remaining notes are on the crystal's structure and ground state.", "In a crystal of molecules, the gap in r²SCAN+rVV10 was typically 35 to 45% narrower than by G₀W₀ in our tests."], "caution": "Some of these results are doubtful; see the notes after them.", "values": {"filled_shells": {"C 2p": {"electrons_per_atom": 2.7, "centre_eV": -5.07, "lower_mark_eV": -9.5, "upper_mark_eV": -1.2}, "H 1s": {"electrons_per_atom": 0.6, "centre_eV": -5.88, "lower_mark_eV": -9.9, "upper_mark_eV": -3.1}, "O 2p": {"electrons_per_atom": 4.6, "centre_eV": -3.78, "lower_mark_eV": -7.7, "upper_mark_eV": -0.9}, "N 2p": {"electrons_per_atom": 3.7, "centre_eV": -6.04, "lower_mark_eV": -10.7, "upper_mark_eV": -0.9}, "S 3p": {"electrons_per_atom": 2.8, "centre_eV": -5.02, "lower_mark_eV": -8.3, "upper_mark_eV": -0.8}}, "shares_within_0.3_eV_of_the_valence_band_top_percent": {"C 2p": 64, "O 2p": 28, "H 1s": 3, "S 3p": 3, "N 2p": 1, "the rest": 2}, "shares_within_0.3_eV_of_the_conduction_band_bottom_percent": {"C 2p": 70, "O 2p": 10, "S 3p": 9, "H 1s": 2, "the rest": 9}, "shares_of_the_highest_filled_state_percent": {"C 2p": 65, "O 2p": 27, "S 3p": 2, "H 1s": 2, "N 2p": 1, "the rest": 2}, "shares_of_the_lowest_empty_state_percent": {"C 2p": 71, "S 3p": 9, "O 2p": 9, "H 1s": 2, "the rest": 9}}, "structure": {"cell": {"a": 7.637, "b": 8.492, "c": 11.044, "alpha": 84.12, "beta": 81.85, "gamma": 81.21}, "sites": [["C", "2i", 0.0163, 0.4003, 0.2017], ["C", "2i", 0.0105, 0.8913, 0.3479], ["C", "2i", 0.0292, 0.5551, 0.1509], ["C", "2i", 0.0367, 0.7635, 0.4365], ["C", "2i", 0.1203, 0.3472, 0.8866], ["C", "2i", 0.1499, 0.9197, 0.2563], ["C", "2i", 0.1456, 0.6595, 0.7844], ["C", "2i", 0.2036, 0.6681, 0.4342], ["C", "2i", 0.2235, 0.061, 0.9018], ["C", "2i", 0.2616, 0.1838, 0.4644], ["C", "2i", 0.2815, 0.4104, 0.8781], ["C", "2i", 0.2933, 0.5658, 0.8269], ["C", "2i", 0.3162, 0.825, 0.2521], ["C", "2i", 0.3413, 0.6995, 0.3436], ["C", "2i", 0.3789, 0.0858, 0.8012], ["C", "2i", 0.4622, 0.86, 0.1517], ["H", "2i", -0.0125, 0.163, 0.9826], ["H", "2i", 0.1167, 0.0318, 0.6503], ["H", "2i", 0.134, 0.3263, 0.2303], ["H", "2i", 0.1547, 0.6029, 0.1419], ["H", "2i", 0.1292, 0.0184, 0.1867], ["H", "2i", 0.1575, 0.7796, 0.7441], ["H", "2i", 0.2204, 0.5695, 0.504], ["H", "2i", 0.2544, 0.0596, 0.4503], ["H", "2i", 0.3256, 0.188, 0.5464], ["H", "2i", 0.3289, 0.177, 0.7322], ["H", "2i", 0.3404, 0.2363, 0.3852], ["H", "2i", 0.4182, 0.6134, 0.8232], ["H", "2i", 0.4081, 0.954, 0.0868], ["H", "2i", 0.4699, 0.6244, 0.3434], ["H", "2i", 0.4778, 0.8644, 0.8075], ["O", "2i", 0.0899, 0.2778, 0.4724], ["O", "2i", 0.2048, 0.9245, 0.9469], ["O", "2i", 0.3977, 0.2366, 0.071], ["O", "2i", 0.4349, 0.9439, 0.7437], ["N", "2i", 0.1055, 0.1893, 0.933], ["S", "2i", 0.4703, 0.3087, 0.9469]], "relaxed_in": "r²SCAN+rVV10", "starting_structure": "a measured one from the Crystallography Open Database"}, "ground_state": {"method": "r²SCAN+rVV10", "program": "our DFT code", "energy_above_hull_meV_per_atom": 233, "magnetic_order": "none"}, "notes_on_the_results": {"notes": ["What a shell has below the lowest energy that is counted, as in the 2s bands of N, O and F, is left out, so its count can be short. That limit may run through a band here, so the marks and centres of N 2p may depend on it.", "The remaining notes are on the crystal's structure and ground state.", "Its volume ends 5% smaller than in the measured structure from which it began. The calculation leaves out thermal and zero-point expansion."]}, "run_times": {"this_property": ["Our DFT code, r²SCAN+rVV10 single point with density of states (74 atoms, 36 k-points, 280-point k-mesh for the density of states): 2.6 min on 16 vCPUs (AMD EPYC)."]}}